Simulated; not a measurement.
{"formula": "YNbGe", "space_group": "P4/nmm", "property": "magnetic moments under pressure", "method": {"name": "r²SCAN, from cells of slightly less and more volume with the shape and atoms relaxed, at 0 K", "program": "dft", "known_error": "In our tests of r²SCAN on three strongly magnetic metals, the net moment's fall with pressure was within 12% of the measured one in two of them, but three times too small in YFe₂, and in 29 crystals whose d ln m/d ln V was 1 or more, another meta-GGA found no magnetic order in half, and typically differed by a factor of two in the rest."}, "notes": ["The remaining notes are on the crystal's structure and ground state.", "r²SCAN can give a metal moments that are too large, or that the real one lacks, and can choose the wrong order."], "values": {"log_moment_slope_with_log_volume": 0.04, "hydrostatic_bulk_modulus_GPa": 106}, "structure": {"origin_choice": 2, "cell": {"a": 4.015, "c": 7.903}, "sites": [["Y", "2c", 0.25, 0.25, 0.353], ["Nb", "2a", 0.75, 0.25, 0], ["Ge", "2c", 0.25, 0.25, 0.758]], "relaxed_in": "r²SCAN", "starting_structure": "a calculated one from the Open Quantum Materials Database"}, "ground_state": {"method": "r²SCAN", "program": "dft", "energy_above_hull_meV_per_atom": 0, "magnetic_order": "ferromagnetic"}, "notes_on_the_results": {"notes": ["With 2% less and more volume (steps of 0.02 in ln V), and the shape and atoms relaxed, in the same magnetic order, the pressure changes by +2.21 and −2.03 GPa, which is a bulk modulus of 106 GPa. Each 1% of volume changes a by 0.31% and c by 0.39%.", "The integral of the spin density's size, which is 0.26 μB per atom, changes by −0.27% when squeezed and by −0.10% when stretched, so d ln m/d ln V is 0.04. The net moment changes by −0.002 and −0.001 μB per formula unit."]}, "run_times": {"this_property": ["r²SCAN relaxation in a fixed cell, 5 runs (6 atoms, 648 k-points, spin-polarised): from 10 s (1 step) to 15 s (3 steps) on 16 vCPUs (AMD EPYC), summing to 63 s."]}}